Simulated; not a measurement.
{"formula": "C8H12FN7O3", "space_group": "P-1", "property": "band gap", "method": {"name": "HSE06, without phonons or spin–orbit coupling, but for the values that name the coupling", "program": "dft", "known_error": "In our tests on crystals of molecules or rare-gas atoms, HSE06's gap was 2 to 4.6 eV narrower than our G₀W₀'s and 3.8 narrower than one measured band gap, though 0.3 above one edge of absorption."}, "notes": ["HSE06's band edges were sought on its k-mesh, at points where the ground state's bands lie at or near their edges, and where its own levels pointed to a narrower gap. So a place that symmetry doesn't fix is usually taken from those bands, and is only rough.", "Coordinates of k are in the reciprocal axes of the conventional cell."], "structure": {"cell": {"a": 8.216, "b": 9.204, "c": 9.194, "alpha": 62.15, "beta": 63.11, "gamma": 66.77}, "sites": [["C", "2i", -0.008, 0.1415, 0.1446], ["C", "2i", 0.0283, 0.8686, 0.3368], ["C", "2i", 0.11, 0.1778, 0.1886], ["C", "2i", 0.1982, 0.0479, 0.3062], ["C", "2i", 0.2857, 0.4682, 0.6917], ["C", "2i", 0.445, 0.5089, 0.2295], ["C", "2i", 0.4626, 0.6336, 0.658], ["C", "2i", 0.4853, 0.6605, 0.1649], ["H", "2i", 0.0267, 0.6474, 0.0717], ["H", "2i", 0.0502, 0.6247, 0.5085], ["H", "2i", 0.0889, 0.3112, 0.6209], ["H", "2i", 0.138, 0.3017, 0.1312], ["H", "2i", 0.1519, 0.7856, 0.0147], ["H", "2i", 0.2137, 0.7953, 0.4682], ["H", "2i", 0.2331, 0.0222, 0.8332], ["H", "2i", 0.3512, 0.2134, 0.8365], ["H", "2i", 0.4019, 0.1991, 0.3816], ["H", "2i", 0.419, 0.775, 0.0799], ["H", "2i", 0.4307, 0.8818, 0.5118], ["H", "2i", 0.4512, 0.9771, 0.7921], ["O", "2i", 0.1547, 0.4521, 0.6696], ["O", "2i", 0.3167, 0.0564, 0.3529], ["O", "2i", 0.3306, 0.0102, 0.8759], ["N", "2i", 0.007, 0.284, 0.5853], ["N", "2i", 0.0517, 0.0107, 0.7798], ["N", "2i", 0.0907, 0.7408, 0.9754], ["N", "2i", 0.1521, 0.8937, 0.3778], ["N", "2i", 0.3324, 0.6173, 0.6206], ["N", "2i", 0.3819, 0.3287, 0.7935], ["N", "2i", 0.504, 0.7824, 0.5889], ["F", "2i", 0.3175, 0.4876, 0.1917]], "relaxed_in": "r²SCAN+rVV10", "starting_structure": "a measured one from the Crystallography Open Database"}, "values": {"band_gap_eV": 4.08, "gap_type": "indirect", "valence_top_at": "near k = (0.35, 0.37, 0.5)", "conduction_bottom_at": "zone-boundary point k = (0.5, 0, 0)", "least_direct_gap_eV": 4.14, "least_direct_gap_at": "near k = (0.52, 0.22, 0.26)", "band_gap_with_spin_orbit_eV": 4.08}, "ground_state": {"method": "r²SCAN+rVV10", "program": "dft", "energy_above_hull_meV_per_atom": 121, "band_gap_eV": 3.23, "magnetic_order": "none"}, "notes_on_the_results": {"notes": ["Spin–orbit coupling doesn't change the gap in r²SCAN on this structure, and so is taken not to change HSE06's.", "The remaining notes are on the crystal's structure and ground state.", "Its volume ends 7% smaller than in the measured structure from which it began. The calculation leaves out thermal and zero-point expansion."]}, "run_times": {"this_property": ["HSE06 single point with band energies (62 atoms, 12 k-points, bands at 8 k-points): 19 s on 16 vCPUs (AMD EPYC).", "r²SCAN single point, 2 runs (62 atoms): 6 s (3×3×3 k-mesh) and 31 s (80 k-points) on 16 vCPUs.", "r²SCAN single point with band energies, 3 runs (62 atoms, 3×3×3 k-mesh): from 12 s (bands at 15 k-points) to 23 s (bands at 52 k-points) on 16 vCPUs, summing to 56 s.", "r²SCAN+SOC single point with band energies (62 atoms, 3×3×3 k-mesh, with a search for the band edges over many further k-points): 71 s on 16 vCPUs (Intel Xeon).", "Together these used 49 vCPU-minutes.", "Of these, the runs added for a study of the band edges with spin–orbit coupling (methods run: r²SCAN, r²SCAN+SOC) used 44 vCPU-minutes.", "A calculation may also rest on runs that weren't added for it."]}}